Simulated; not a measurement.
{"formula": "Pr6Ti2O6S7", "space_group": "P2_1/m", "property": "elastic stiffness", "method": {"name": "r²SCAN, from the stresses under small strains with the atoms relaxed, at 0 K", "program": "our DFT code", "known_error": "In our tests of r²SCAN on semiconductors and insulators without moments, the bulk modulus was typically 6% from the measured one (167 crystals), and the shear modulus 4%, mostly too high (57)."}, "notes": ["The remaining notes are on the crystal's structure and ground state.", "Pr is calculated as trivalent, with its 4f electrons held in the core, so their moment and levels are left out. Its PAW file is pslibrary's, regenerated with an added f projector that was set by agreement with VASP.", "Pr's filled 4f level can really lie above the anions' bands, and narrow the gap greatly.", "The gap in r²SCAN is typically 20 to 30% too narrow, by our tests."], "caution": "Some of these results are doubtful; see the notes after them.", "values": {"bulk_modulus_GPa": null, "shear_modulus_GPa": null, "young_modulus_GPa": null, "poisson_ratio": null, "elastically_stable": null, "elastic_constants_GPa": null, "density_g_per_cm3": 5.34}, "structure": {"cell": {"a": 12.104, "b": 3.923, "c": 16.677, "beta": 97.68}, "sites": [["Pr", "2e", 0.0244, 0.25, 0.2085], ["Pr", "2e", 0.094, 0.25, 0.6189], ["Pr", "2e", 0.4367, 0.25, 0.6087], ["Pr", "2e", 0.4762, 0.25, 0.8757], ["Pr", "2e", 0.7813, 0.25, 0.6254], ["Pr", "2e", 0.8213, 0.25, 0.9733], ["Ti", "2e", 0.2948, 0.25, 0.1862], ["Ti", "2e", 0.7221, 0.25, 0.2654], ["O", "2e", 0.1669, 0.25, 0.1141], ["O", "2e", 0.226, 0.25, 0.2753], ["O", "2e", 0.2943, 0.25, 0.7166], ["O", "2e", 0.6829, 0.25, 0.8299], ["O", "2e", 0.8705, 0.25, 0.2894], ["O", "2e", 0.953, 0.25, 0.7143], ["S", "2e", 0.0528, 0.25, 0.9201], ["S", "2e", 0.0787, 0.25, 0.4404], ["S", "2e", 0.3835, 0.25, 0.0367], ["S", "2e", 0.4003, 0.25, 0.4324], ["S", "2e", 0.5016, 0.25, 0.2548], ["S", "2e", 0.7029, 0.25, 0.1271], ["S", "2e", 0.7332, 0.25, 0.4286]], "relaxed_in": "r²SCAN", "starting_structure": "a measured one from the Crystallography Open Database"}, "ground_state": {"method": "r²SCAN", "program": "our DFT code", "energy_above_hull_meV_per_atom": 2, "magnetic_order_without_4f_moments": "none"}, "notes_on_the_results": {"notes": ["Two cells with opposite strains lie on average 0.15 meV per atom lower than they would if their stress were linear in the strain, so the stresses give no reliable elastic constants. That happens where the structure is a shallow saddle at 0 K, so that a small strain of either sign tips its atoms off their places.", "A linear fit to the stresses all the same gives, in GPa, C₁₁ = 157, C₁₂ = 66.5, C₁₃ = 67.6, C₂₂ = 165, C₂₃ = 70.7, C₃₃ = 147, C₄₄ = 56.1, C₅₅ = 46.0, C₆₆ = 56.7, C₁₅ = −4.2, C₂₅ = 2.4, C₃₅ = 5.5, C₄₆ = 10.9 (atoms relaxed under strains of about 1%, x along a and y in the plane of a and b). Hill's mean of those gives a bulk modulus of 97.5 GPa and a shear modulus of 48.5 GPa. These numbers may be far off, and don't count as results."]}, "run_times": {"this_property": ["Our DFT code, r²SCAN relaxation in a fixed cell for the elastic constants, 9 runs (42 atoms, 30 k-points): from 37 s (4 steps) to 2.6 min (9 steps) on 16 vCPUs (Intel Xeon), summing to 15 min."]}}